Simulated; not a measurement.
{"formula": "CoTi2O5", "space_group": "C2/c", "property": "electric field gradients and quadrupole couplings", "method": {"name": "r²SCAN+U (U = 2.3 eV on Co and 1.4 eV on Ti)", "program": "dft", "known_error": "In our tests on 74 crystals, none a known magnet or with a U, 83 quadrupole couplings lay typically 10% from the measured ones, but small ones can be far off, and in four salts with nearly degenerate d orbitals Fe's Mössbauer splittings were mostly 1.6 to 3 times too large."}, "notes": ["The gradients are for atoms at rest. Vzz is the tensor's principal value of largest size. A coupling is the size of eQVzz/h, for the isotope's tabulated quadrupole moment Q (Stone, IAEA, INDC(NDS)-0833, 2021). A site's number counts its element's sites in the structure's order.", "The gradients are those of the magnetic state, whose order, uneven filling of the orbitals or slight distortion can give a site a gradient or an asymmetry that the structure's symmetry forbids. Where it makes a site's atoms differ, the largest is given. An NQR line leaves out the hyperfine field of that order, which would split it.", "The remaining notes are on the crystal's structure and ground state.", "In our tests on oxides, the gap in r²SCAN with a U missed measured ones by 0.5 eV on average, and was about as often too wide as too narrow.", "r²SCAN+U can choose the wrong magnetic order, or give one to a crystal that really has none."], "caution": "Some of these results are doubtful; see the notes after them.", "values": {"sites": {"Co": {"Vzz_1e21_V_per_m2": -8.98, "asymmetry": 0.9, "Vzz_axis": "at 49° to its shortest bond (to O)", "isotope": "59Co", "quadrupole_coupling_size_MHz": 91.2, "highest_NQR_line_MHz": 17.8}, "Ti": {"Vzz_1e21_V_per_m2": 1.43, "asymmetry": 0.64, "isotope": "49Ti", "quadrupole_coupling_size_MHz": 8.56, "highest_NQR_line_MHz": 1.76}, "O1": {"Vzz_1e21_V_per_m2": -3.57, "asymmetry": 0.12, "isotope": "17O", "quadrupole_coupling_size_MHz": 2.21, "highest_NQR_line_MHz": 0.661}, "O2": {"Vzz_1e21_V_per_m2": 2.61, "asymmetry": 0.95, "isotope": "17O", "quadrupole_coupling_size_MHz": 1.61, "highest_NQR_line_MHz": 0.43}, "O3": {"Vzz_1e21_V_per_m2": -2.82, "asymmetry": 0.28, "isotope": "17O", "quadrupole_coupling_size_MHz": 1.75, "highest_NQR_line_MHz": 0.517}}}, "structure": {"cell": {"a": 10.023, "b": 5.147, "c": 7.046, "beta": 110.52}, "sites": [["Co", "4a", 0, 0, 0], ["Ti", "8f", 0.1333, 0.4846, 0.2182], ["O", "4e", 0, 0.2163, 0.25], ["O", "8f", 0.086, 0.3569, 0.944], ["O", "8f", 0.1946, 0.1735, 0.6656]], "relaxed_in": "r²SCAN+U (U = 2.3 eV on Co and 1.4 eV on Ti)", "starting_structure": "a calculated one from the Open Quantum Materials Database"}, "ground_state": {"method": "r²SCAN+U", "program": "dft", "energy_above_hull_meV_per_atom": 25, "magnetic_order": "antiferromagnetic"}, "notes_on_the_results": {"notes": ["By Löwdin's projections, Co's d orbitals hold 7.21 electrons, and dxy + dx²−y² − (dxz + dyz)/2 − dz² is −0.29, with z along the axis of Vzz. These counts move charge from anions to cations, so they compare only between sites with like neighbours, and to about 0.03 electron. A positive imbalance makes Vzz more positive, but uneven p orbitals, which aren't counted, often outweigh it.", "Where the asymmetry is near 1, Vzz's sign and axis say little.", "The remaining notes are on the crystal's structure and ground state.", "The crystal lies 25 meV per atom above another structure of this formula, one from the Materials Project in space group Cmcm.", "The electrons with a U may settle in several states, and this is the lowest that a search found in this cell."]}, "run_times": {"this_property": ["r²SCAN+U single point with electric field gradients (32 atoms, 120 k-points, spin-polarised): 1.7 min on 16 vCPUs (AMD EPYC).", "r²SCAN+U single point (32 atoms, 120 k-points, spin-polarised): 2.3 min on 16 vCPUs (AMD EPYC).", "Together these used 64 vCPU-minutes."]}}